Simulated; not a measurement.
{"formula": "CsHIF7", "space_group": "P-1", "property": "large polarons", "method": {"name": "r²SCAN, by Fröhlich's model and Feynman's solution of it, from the band masses, the Born charges and the vibrations at Γ", "program": "dft", "known_error": "In our tests on six simple semiconductors and halides, the electrons' coupling lay within 20% of the value that follows from measurements in five (listed by Devreese, arXiv:cond-mat/0004497) and was half of it in CuCl (whose measured phonon we took from memory), and holes, edges of d or f bands and compounds of Pb, Bi or Po weren't tested."}, "notes": ["Spin–orbit coupling is left out. Where an edge is made of the levels of I, other than s levels, it can change that carrier's mass severalfold, and the other values change with the mass.", "Masses are in electron masses, at the polar phonons' energy from each band edge, and α is the Fröhlich coupling. The model leaves out short-range forces, which can trap a carrier whatever its α.", "Here k is in the reciprocal vectors of the cell that is given.", "The remaining notes are on the crystal's structure and ground state.", "The gap of a halide in r²SCAN is typically 25 to 35% too narrow, by our tests.", "With spin–orbit coupling a gap in r²SCAN is usually too narrow, so it needn't be nearer the real one than the gap without."], "values": {"electron_frohlich_coupling": 14.5, "electron_polaron_binding_meV": null, "electron_polaron_mass_m_e": null, "hole_frohlich_coupling": 35.5, "hole_polaron_binding_meV": null, "hole_polaron_mass_m_e": null, "mean_longitudinal_polar_phonon_meV": 31}, "structure": {"cell": {"a": 5.324, "b": 8.197, "c": 8.442, "alpha": 108.7, "beta": 106.31, "gamma": 92.14}, "sites": [["Cs", "2i", 0.1556, 0.3307, 0.2264], ["H", "2i", 0.1883, 0.7147, 0.5559], ["I", "2i", 0.3041, 0.1471, 0.7315], ["F", "2i", 0.0583, 0.8469, 0.5317], ["F", "2i", 0.115, 0.3307, 0.8327], ["F", "2i", 0.2264, 0.0367, 0.8886], ["F", "2i", 0.2716, 0.6165, 0.5852], ["F", "2i", 0.41, 0.9895, 0.2913], ["F", "2i", 0.4346, 0.7263, 0.0569], ["F", "2i", 0.4722, 0.3068, 0.6554]], "relaxed_in": "r²SCAN", "starting_structure": "a measured one from the Crystallography Open Database"}, "ground_state": {"method": "r²SCAN", "program": "dft", "energy_above_hull_meV_per_atom": 0, "magnetic_order": "none"}, "notes_on_the_results": {"notes": ["ε∞ is 2.22 and ε₀ is 6.18, and 1/ε∞ − 1/ε₀, as a mean over directions, is 0.288. The longitudinal polar modes that screen most lie between 8 and 78 meV. One mean stands for them only roughly.", "Electrons, at the zone-boundary point k = (0.5, 0, −0.5): the conductivity mass is 4.2, and α uses ⟨√m⟩² = 4.5. Summed over the polar modes, α is 14.48, and with a mean phonon of 31 meV the length √(ħ/2mω) is 5.2 Å. The polaron is bound by 785 meV, and its mass is 3800. With the band's anisotropy, the coupling adds to the polaron's mass, to first order, as α = 17.56 would in a round band. By direction and band, the masses run from about 1.6 to 11 or more, so one mass stands for them only roughly. The polaron's binding and mass count as no value, since so strongly coupled a carrier may well trap itself and hop, which a large polaron's model doesn't describe.", "Holes, at Γ: the conductivity mass is 21, and α uses ⟨√m⟩² = 27. Summed over the polar modes, α is 35.49, and with a mean phonon of 31 meV the length √(ħ/2mω) is 2.1 Å. The polaron is bound by 4290 meV, and its mass is 1100000. With the band's anisotropy, the coupling adds to the polaron's mass, to first order, as α = 51.39 would in a round band. By direction and band, the masses run from about 4.7 to 120 or more, so one mass stands for them only roughly. The polaron's binding and mass count as no value, since so strongly coupled a carrier may well trap itself and hop, which a large polaron's model doesn't describe. Many carriers would lie further from the edge than the band was followed, so the conductivity mass and the polaron's mass are rough.", "Each band within 0.12 eV of an edge is calculated out to 0.4 Å⁻¹ from it, and interpolated smoothly between the calculated directions. The conductivity mass is from the carriers' mean squared speed in those bands, by Boltzmann's weights. Their kT is set to two fifths of the phonons' energy, so that a parabolic band's current would be carried at that energy.", "For the coupling and the range of masses, a band is taken as a parabola in each direction, which understates α and the polaron's mass where it flattens further out. Where it doesn't reach the phonons' energy, the parabola is fitted where it comes nearest to that, and is rough. In the coupling, a split-off band counts by its Boltzmann factor at 300 K, or is left out if it's over 0.04 eV away and flat in some direction. A polaron's mass is the conductivity mass times the factor that Feynman's whole solution gives for the ellipsoid that best fits its band."]}, "run_times": {"this_property": ["r²SCAN DFPT Γ-point phonons, permittivity and Born charges with their ground state (20 atoms, 36 k-points, further k-points of its own for the field's response): 59 s on 16 vCPUs (AMD EPYC).", "r²SCAN single point with band energies, 2 runs (20 atoms, 36 k-points, bands at 189 k-points): 13 to 15 s each on 16 vCPUs (AMD EPYC).", "Together these used 23 vCPU-minutes."]}}